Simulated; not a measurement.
{"formula": "Pd3Au2In3", "space_group": "P6_3/mcm", "property": "plasma frequency and Fermi velocity", "method": {"name": "r²SCAN", "program": "The DFT code and BoltzTraP2 26.3.1", "known_error": "In our tests on 28 metals, its plasma frequencies missed the measured ones by 13% in the median and were mostly too high, most of all in the magnets Fe and FeSn, at 1.7 and 2.6 times the measured."}, "notes": ["BoltzTraP2 interpolated the bands from 1008 irreducible k-points. The sums over the Fermi surface are at 300 K, without spin–orbit coupling. The plasma frequency is Drude's, unscreened. All electrons are taken to have one mean free path λ, which isn't calculated. Correlations that make electrons heavier are left out."], "values": {"plasma_frequency_eV": 5.1, "rms_fermi_velocity_1e5_m_per_s": 7.08, "resistivity_times_mean_free_path_1e-16_ohm_m2": 14.3, "lowest_plasma_frequency_eV": 4.97, "highest_plasma_frequency_eV": 5.34, "resistivity_times_mean_free_path_along_best_axis_1e-16_ohm_m2": 12.9, "resistivity_times_mean_free_path_along_worst_axis_1e-16_ohm_m2": 15.2}, "structure": {"cell": {"a": 7.98, "c": 5.443}, "sites": [["Pd", "6g", 0.3729, 0, 0.25], ["Au", "4d", "1/3", "2/3", 0], ["In", "6g", 0.7272, 0, 0.25]], "relaxed_in": "r²SCAN", "starting_structure": "a calculated one from the Alexandria database"}, "ground_state": {"method": "r²SCAN", "program": "dft", "energy_above_hull_meV_per_atom": 86, "magnetic_order": "none"}, "notes_on_the_results": {"notes": ["The plasma frequency is 4.97 eV in the ab plane and 5.34 along c, with a root mean square of 5.10. On their own k-mesh, these sums have 0.37 states per eV and atom at the Fermi level.", "The resistivity times λ is 15.2 × 10⁻¹⁶ Ω m² in the ab plane and 12.9 along c, with a harmonic mean of 14.3."]}, "run_times": {"this_property": ["r²SCAN single point with band energies, 10 runs (16 atoms, 175 k-points): from 6 s (bands at 35 k-points) to 93 s (bands at 320 k-points) on 16 vCPUs, summing to 6.9 min.", "BoltzTraP2, band interpolation and Boltzmann transport, 5 runs (16 atoms, 9 bands): from 6 s (35 irreducible k-points) to 19 s (1,008 irreducible k-points) on 4 vCPUs (AMD EPYC), summing to 56 s.", "Together these used 1.9 vCPU-hours."]}}